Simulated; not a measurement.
{"formula": "Ba2MgP2", "space_group": "Cmc2_1", "property": "band gap", "method": {"name": "HSE06, without phonons or spin–orbit coupling, but for the values that name the coupling", "program": "dft", "known_error": "In our tests on 150 semiconductors to which it gave 1 to 4 eV, HSE06 missed the measured gap by 0.3 eV on average, and was up to about 1 eV too narrow in ionic ones."}, "notes": ["Coordinates of k are in the reciprocal axes of the conventional cell."], "structure": {"cell": {"a": 4.468, "b": 16.898, "c": 8.002}, "sites": [["Ba", "4a", 0, 0.0445, 0], ["Ba", "4a", 0, 0.2033, 0.3273], ["Mg", "4a", 0, 0.4074, 0.1397], ["P", "4a", 0, 0.1674, 0.7097], ["P", "4a", 0, 0.4458, 0.8061]], "relaxed_in": "r²SCAN+rVV10", "starting_structure": "a calculated one, made by putting other elements into a structure from the Materials Project or the Crystallography Open Database and relaxing it with the learned potential PET-OMat"}, "values": {"band_gap_eV": 1.56, "gap_type": "indirect", "valence_top_at": "Γ", "conduction_bottom_at": "zone-boundary point k = (0, 1, 0)", "least_direct_gap_eV": 1.8, "least_direct_gap_at": "zone-boundary point k = (0, 1, 0)", "band_gap_with_spin_orbit_eV": 1.56}, "ground_state": {"method": "r²SCAN+rVV10", "program": "dft", "energy_above_hull_meV_per_atom": 0, "band_gap_eV": 1.2, "magnetic_order": "none"}, "notes_on_the_results": {"notes": ["Spin–orbit coupling doesn't change the gap in r²SCAN on this structure, and so is taken not to change HSE06's."]}, "run_times": {"this_property": ["HSE06 single point with band energies (10 atoms, 48 k-points, bands at 2 k-points): 31 s on 16 vCPUs (AMD EPYC).", "r²SCAN single point, 2 runs (10 atoms): 14 s (45 k-points) and 32 s (160 k-points) on 4 vCPUs (AMD EPYC).", "r²SCAN single point with band energies, 2 runs (10 atoms, 45 k-points): 19 s (bands at 17 k-points) and 26 s (bands at 62 k-points) on 4 vCPUs (AMD EPYC).", "r²SCAN+SOC single point with band energies (10 atoms, 45 k-points, with a search for the band edges over many further k-points): 43 s on 16 vCPUs (AMD EPYC).", "Together these used 26 vCPU-minutes.", "Of these, the runs added for a study of the band edges with spin–orbit coupling (methods run: r²SCAN, r²SCAN+SOC) used 18 vCPU-minutes.", "A calculation may also rest on runs that weren't added for it."]}}